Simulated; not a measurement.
{"formula": "Sn5SbSe7", "space_group": "Cmcm", "property": "relaxed structure and formation energy", "method": {"name": "r²SCAN+rVV10", "program": "dft"}, "notes": ["A learned potential took the relaxation's first steps, and DFT finished it. No distortion of lower symmetry was looked for, except any that an order of spins or orbitals brings, so the crystal may be unstable against one.", "The values with spin–orbit coupling rest on a further run, with no atom moved. All the others leave it out.", "The hull is built from a list of measured and predicted phases of these elements, in the same method. Most of those were relaxed by a learned potential and then loosely by DFT, which in a few left the potential's cell as it was.", "The states at the Fermi level are averaged over about 0.1 eV.", "A label such as Sn1 counts that element's sites, in the structure's order.", "The formation energy is relative to grey Sn, rhombohedral Sb and trigonal Se.", "Our list of phases has no other structure of this formula, so none was compared."], "structure": {"cell": {"a": 4.078, "b": 13.686, "c": 24.798}, "sites": [["Sn", "4a", 0, 0, 0], ["Sn", "8f", 0, 0.2717, 0.0775], ["Sn", "8f", 0, 0.4579, 0.6497], ["Sb", "4c", 0, 0.7927, 0.25], ["Se", "4c", 0, 0.4365, 0.25], ["Se", "8f", 0, 0.0894, 0.6097], ["Se", "8f", 0, 0.1875, 0.1801], ["Se", "8f", 0, 0.3641, 0.538]], "relaxed_in": "r²SCAN+rVV10", "before_relaxation": {"source": "a calculated one from the Alexandria database", "space_group": "Cmcm", "cell": {"a": 4.128, "b": 13.953, "c": 25.026}, "sites": [["Sn", "4a", 0, 0, 0], ["Sn", "8f", 0, 0.2689, 0.0773], ["Sn", "8f", 0, 0.4633, 0.6504], ["Sb", "4c", 0, 0.7846, 0.25], ["Se", "4c", 0, 0.427, 0.25], ["Se", "8f", 0, 0.0909, 0.6088], ["Se", "8f", 0, 0.1845, 0.1801], ["Se", "8f", 0, 0.365, 0.5382]]}}, "values": {"formation_energy_eV_per_atom": -0.376, "energy_above_hull_meV_per_atom": 62, "cohesive_energy_eV_per_atom": 3.38, "band_gap_eV": 0.0, "states_at_fermi_level_per_eV_per_atom": 0.36, "unenhanced_sommerfeld_coefficient_mJ_per_K2_per_mol_of_atoms": 0.86, "density_g_per_cm3": 6.09, "volume_Å3_per_atom": 26.62, "magnetic_order": "none", "formation_energy_with_spin_orbit_eV_per_atom": -0.367, "band_gap_with_spin_orbit_eV": 0.0, "states_at_fermi_level_with_spin_orbit_per_eV_per_atom": 0.37, "dimensions_of_bonding": 3, "is_polar": false, "nearest_neighbours_Å": {"Sn–Se": 2.79, "Sb–Se": 2.83}, "neighbours": {"Sn1, Sn2 and Sn3": "6 Se at 2.79 to 3.13 Å [SnSe₆ octahedron, uneven bonds, angles 87 to 97°]", "Sb": "6 Se (2 at 2.83 and 4 at 3.04 Å) [SbSe₆ trigonal prism]", "Se1": "2 Sb at 2.83 Å and 2 Sn at 2.88 Å", "Se2": "5 Sn (4 at 2.90 and 1 at 2.98 Å)", "Se3": "3 Sn (1 at 2.79 and 2 at 2.95 Å) and 2 Sb at 3.04 Å", "Se4": "6 Sn at 2.92 to 3.13 Å"}, "lowest_mixture_of_other_formulas": [{"formula": "SnSe", "space_group": "Pnma", "share_of_atoms": 0.692, "formation_energy_eV_per_atom": -0.478, "structure_is_from": "the Materials Project"}, {"formula": "Sb2Se3", "space_group": "Pnma", "share_of_atoms": 0.192, "formation_energy_eV_per_atom": -0.289, "structure_is_from": "the Materials Project"}, {"formula": "SnSe2", "space_group": "P-3m1", "share_of_atoms": 0.115, "formation_energy_eV_per_atom": -0.443, "structure_is_from": "the Materials Project"}], "energy_above_that_mixture_meV_per_atom": 62}, "notes_on_the_results": {"notes": ["Through its 6 Se, Sn1 shares edges with 12 Sn, and corners with 4 Sn (Sn–Se–Sn 179°). Through its 6 Se, Sn2 shares edges with 10 Sn, and corners with 5 Sn (Sn–Se–Sn 176 to 179°) and 2 Sb. Through its 6 Se, Sn3 shares edges with 7 Sn and 1 Sb, and corners with 4 Sn (Sn–Se–Sn 120 to 179°) and 4 Sb. Through its 6 Se, Sb shares faces with 2 Sb, edges with 2 Sn, and corners with 12 Sn.", "No moments survive from a start with parallel spins."], "on_the_method": {"known_error": "On compounds with a large volume per atom in our tests, it missed measured formation enthalpies by 0.06 eV per atom and volumes by 1.7% on average. Its competing phases and elements may have used any of our builds. Put on one zero, their energies agreed within 0.13 meV per atom in nine of ten, but about one magnetic run in fifty ended in another state."}}, "run_times": {"relaxation_and_ground_state": ["The learned potential PET-MAD, first guess at the structure, which DFT may not use (26 atoms): 19 s on 4 vCPUs (AMD EPYC).", "r²SCAN+rVV10 single point, 4 runs (26 atoms): from 8 s (48 k-points, light settings) to 37 s (160 k-points) on 16 vCPUs, summing to 99 s.", "r²SCAN+rVV10 relaxation (26 atoms, 54 k-points, 7 steps): 62 s on 16 vCPUs (Intel Xeon).", "r²SCAN+rVV10 single point with band energies (26 atoms, 80 k-points, bands at 76 k-points): 70 s on 16 vCPUs (Intel Xeon).", "r²SCAN+rVV10 single point with density of states (26 atoms, 54 k-points, 432-point k-mesh for the density of states): 50 s on 16 vCPUs (Intel Xeon).", "r²SCAN+rVV10+SOC single point with density of states (26 atoms, 54 k-points, 432-point k-mesh for the density of states): 2.8 min on 16 vCPUs (Intel Xeon).", "Together these used 2.0 vCPU-hours."]}}